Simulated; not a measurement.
{"formula": "Fr2BiInI6", "space_group": "Fm-3m", "property": "electric field gradients and quadrupole couplings", "method": {"name": "r²SCAN+rVV10", "program": "dft", "known_error": "In our tests on 74 crystals, 83 quadrupole couplings of various elements lay typically 10% from the measured ones, and within 25% four times in five, though small ones can be far off."}, "notes": ["The gradients are for atoms at rest. Vzz is the tensor's principal value of largest size. A coupling is the size of eQVzz/h, for the isotope's tabulated quadrupole moment Q (Stone, IAEA, INDC(NDS)-0833, 2021).", "Spin–orbit coupling is left out, which can move the gradients at and beside Bi, In and I. In our tests it moved some heavy elements' by next to nothing, and Bi's in Bi₂Se₃ by over half.", "The remaining notes are on the crystal's structure and ground state.", "Nearly all the compounds of Fr from which the hull is built are copies of like elements' compounds, so a missing competing phase is likelier than usual.", "The ground state's two gaps alone don't show whether spin–orbit coupling has inverted the bands.", "Without spin–orbit coupling, the gap in r²SCAN+rVV10 of a compound of Pb, Bi or Po can be far wider than the real one, as it is in PbTe and Bi₂Te₃."], "structure": {"cell": {"a": 12.426}, "sites": [["Fr", "8c", 0.25, 0.25, 0.25], ["Bi", "4a", 0, 0, 0], ["In", "4b", 0.5, 0.5, 0.5], ["I", "24e", 0.2468, 0, 0]], "relaxed_in": "r²SCAN+rVV10", "starting_structure": "a guess, made by putting other elements into another crystal's structure, with its cell estimated from like compounds, by learned potentials and a fit to DFT's volumes"}, "values": {"sites": {"Fr": {"Vzz_1e21_V_per_m2": 0.0}, "Bi": {"Vzz_1e21_V_per_m2": 0.0}, "In": {"Vzz_1e21_V_per_m2": 0.0}, "I": {"Vzz_1e21_V_per_m2": 41.6, "asymmetry": 0.0, "Vzz_axis": "along ⟨100⟩ (along its bonds to Bi and In)", "isotope": "127I", "quadrupole_coupling_size_MHz": 693, "highest_NQR_line_MHz": 208}}}, "ground_state": {"method": "r²SCAN+rVV10", "program": "dft", "energy_above_hull_meV_per_atom": 31, "magnetic_order": "none"}, "notes_on_the_results": {"notes": ["Among the atoms of I, Vzz lies along 3 different directions.", "By Löwdin's projections, I's p orbital along the axis of Vzz holds 1.55 electrons, and the two across it 1.92 each on average. These counts move charge from anions to cations, so they compare only between sites with like neighbours, and to about 0.03 electron. In our tests such counts followed large changes of a gradient, but not always those of about 10%."]}, "run_times": {"this_property": ["r²SCAN+rVV10 single point with electric field gradients (10 atoms, 5×5×5 k-mesh): 43 s on 4 vCPUs (Intel Xeon).", "r²SCAN+rVV10 single point (10 atoms, 5×5×5 k-mesh): 69 s on 4 vCPUs (Intel Xeon).", "Together these used 7.5 vCPU-minutes."]}}